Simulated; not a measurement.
{"formula": "Sr2CaWO6", "space_group": "I4/m", "property": "phonon spectrum", "method": {"name": "harmonic phonons by finite displacements in r²SCAN", "program": "Our DFT code for the forces and phonopy 4.13 for the interpolation, with our own scripts for the force constants and sums", "known_error": "In our tests of r²SCAN, 11 of 136 crystals with a measured structure had an imaginary mode, and in 7 crystals whose lowest mode was at 20i to 73i cm⁻¹, VASP's lay within 9 cm⁻¹ of it."}, "notes": ["The force constants are from frozen waves at 4 distinct wavevectors, on a superlattice that is at least 11 Å across.", "The LO–TO splitting is from Born charges and ε∞ found by perturbation theory in our DFT code with r²SCAN.", "The zone's boundary is listed only where a wave doubles the cell.", "The dispersion's lines are in the reciprocal axes of the conventional cell, and run from Γ up to the wave that doubles the primitive cell. A point with * is interpolated, which is least sure for the lowest branches, and can make a real mode imaginary. At ζ = 0 the longitudinal modes have their shift for that direction.", "A negative frequency is an imaginary one.", "Wavevectors q are in the reciprocal axes of the conventional cell.", "The values leave out spin–orbit coupling.", "The remaining notes are on the crystal's structure and ground state.", "A real form can lie above another if it is made at high pressure or temperature. DFT can also misrank two forms, as r²SCAN puts rutile above anatase, and hcp Co above bcc.", "In a wide-gap oxide of Ti, V, Nb, Ta, Mo or W, the gap in r²SCAN is typically 0 to 15% below the measured edge of absorption, by our tests."], "caution": "Some of these results are doubtful; see the notes after them.", "values": {"has_imaginary_modes": true, "most_imaginary_frequency_cm-1": -85, "most_imaginary_at": "Γ", "highest_frequency_cm-1": 838, "optical_frequencies_at_gamma_cm-1": [-85, -85, 94, 94, 134, 134, 139, 152, 203, 203, 246, 256, 256, 258, 277, 318, 324, 324, 422, 422, 448, 578, 578, 608, 608, 612, 838], "frequencies_at_zone_boundary_cm-1": {"q = (1/2, 1/2, 0)": [-64, 69, 81, 89, 91, 96, 119, 122, 128, 134, 184, 204, 216, 225, 232, 268, 280, 288, 369, 387, 388, 411, 434, 452, 590, 603, 606, 614, 714, 832], "q = (1/2, 0, 1/2)": [39, 56, 65, 78, 81, 100, 111, 135, 142, 143, 157, 201, 219, 229, 271, 272, 294, 300, 314, 343, 402, 417, 420, 462, 573, 588, 616, 624, 748, 834], "q = (0, 0, 1)": [56, 56, 63, 63, 91, 97, 97, 126, 165, 182, 182, 184, 184, 235, 251, 277, 289, 289, 355, 355, 387, 387, 453, 464, 574, 574, 614, 624, 731, 829]}, "dispersion_cm-1": {"(ζ, 0, 0)": {"ζ = 0": [-85, -85, 0, 0, 0, 94, 134, 134, 138, 139, 152, 203, 213, 246, 256, 258, 277, 292, 318, 324, 411, 422, 422, 448, 578, 608, 608, 612, 738, 838], "ζ = 1/2*": [-26, 65, 76, 88, 93, 99, 114, 116, 129, 135, 154, 199, 232, 245, 255, 280, 292, 301, 325, 341, 393, 405, 447, 452, 576, 594, 611, 621, 746, 835], "ζ = 1": [56, 56, 63, 63, 91, 97, 97, 126, 165, 182, 182, 184, 184, 235, 251, 277, 289, 289, 355, 355, 387, 387, 453, 464, 574, 574, 614, 624, 731, 829]}, "(ζ, ζ, 0)": {"ζ = 0": [-85, -85, 0, 0, 0, 94, 134, 134, 138, 139, 152, 203, 213, 246, 256, 258, 277, 292, 318, 324, 411, 422, 422, 448, 578, 608, 608, 612, 738, 838], "ζ = 1/4*": [-80, 56, 60, 72, 95, 100, 117, 121, 133, 140, 150, 197, 220, 234, 250, 274, 285, 287, 333, 337, 411, 423, 437, 438, 588, 604, 608, 610, 736, 837], "ζ = 1/2": [-64, 69, 81, 89, 91, 96, 119, 122, 128, 134, 184, 204, 216, 225, 232, 268, 280, 288, 369, 387, 388, 411, 434, 452, 590, 603, 606, 614, 714, 832]}, "(0, 0, ζ)": {"ζ = 0": [-85, -85, 0, 0, 0, 94, 94, 134, 134, 139, 166, 203, 203, 246, 256, 256, 258, 316, 324, 324, 422, 422, 430, 448, 578, 578, 608, 612, 760, 838], "ζ = 1/2*": [-34, -34, 65, 65, 98, 98, 116, 118, 128, 128, 172, 207, 207, 239, 253, 275, 275, 281, 332, 332, 410, 410, 439, 457, 576, 576, 611, 618, 748, 834], "ζ = 1": [56, 56, 63, 63, 91, 97, 97, 126, 165, 182, 182, 184, 184, 235, 251, 277, 289, 289, 355, 355, 387, 387, 453, 464, 574, 574, 614, 624, 731, 829]}}, "density_of_states": {"bin_width_cm-1": 50, "percent_of_modes": [2, 15, 13, 5, 10, 11, 6, 5, 7, 3, 0, 6, 7, 0, 3, 0, 3], "percent_imaginary": 2.0}, "mean_frequency_cm-1": null, "zero_point_energy_meV_per_atom": null, "vibrational_entropy_J_per_K_mol_atoms": null, "isochoric_heat_capacity_J_per_K_mol_atoms": null}, "measured": ["Measured on Sr2CaWO6 (P21/c): highest zone-centre phonon 818 cm⁻¹ (powder, Raman)."], "structure": {"cell": {"a": 5.754, "c": 8.355}, "sites": [["Sr", "4d", 0, 0.5, 0.25], ["Ca", "2a", 0, 0, 0], ["W", "2b", 0, 0, 0.5], ["O", "4e", 0, 0, 0.2694], ["O", "8h", 0.2091, 0.3366, 0]], "relaxed_in": "r²SCAN", "starting_structure": "a calculated one from the Materials Project"}, "ground_state": {"method": "r²SCAN", "program": "our DFT code", "energy_above_hull_meV_per_atom": 17, "magnetic_order": "none"}, "notes_on_the_results": {"notes": ["There are imaginary modes at 2 of the 4 wavevectors that were calculated. The lowest calculated mode is 85i cm⁻¹ at Γ. It has 83% of its kinetic energy on O and 17% on Sr. O moves furthest. So the crystal would distort at 0 K, unless zero-point motion prevents it. Heat can make such a structure stable, which harmonic phonons can't show.", "The optical frequencies at Γ are without the shift of the longitudinal modes, which takes none above the highest.", "The sums over the modes don't count as values, since they need every mode to be real. With every imaginary mode, which is 2.0% of all, taken as a real one of the same size, the sums over the zone give a mean frequency of 308 cm⁻¹, a zero-point energy of 57.2 meV per atom, and at 298 K an entropy of 25.1 and a heat capacity of 20.1 J/(K·mol of atoms). The lowest gap in the spectrum runs from 464 to 572 cm⁻¹.", "The remaining notes are on the crystal's structure and ground state.", "The crystal lies 17 meV per atom above another structure of this formula, a measured one (COD 2104688) in space group P2_1/c."]}, "run_times": {"this_property": ["Our DFT code, r²SCAN single point, 47 runs: from 8 s (10 atoms, 4×4×4 k-mesh) to 26 s (20 atoms, 32 k-points) on 4 vCPUs (AMD EPYC), summing to 16 min.", "Our DFT code, r²SCAN DFPT permittivity and Born charges with their ground state (10 atoms, 4×4×4 k-mesh, further k-points of its own for the field's response): 8 s on 16 vCPUs (AMD EPYC).", "phonopy, phonon spectrum and thermal properties from given force constants (10 atoms): 6 s on 4 vCPUs (Intel Xeon).", "phonopy, phonon density of states from given force constants (10 atoms): 3 s on 4 vCPUs (Intel Xeon).", "phonopy, phonon dispersion from given force constants (10 atoms): 2 s on 4 vCPUs (Intel Xeon).", "Together these used 67 vCPU-minutes."]}}